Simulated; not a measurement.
{"formula": "YFeCuSi2", "space_group": "I-4m2", "property": "plasma frequency and Fermi velocity", "method": {"name": "r²SCAN", "program": "The DFT code and BoltzTraP2 26.3.1", "known_error": "In our tests on 28 metals, its plasma frequencies missed the measured ones by 13% in the median and were mostly too high, most of all in the magnets Fe and FeSn, at 1.7 and 2.6 times the measured."}, "notes": ["BoltzTraP2 interpolated the bands from 236 irreducible k-points. The sums over the Fermi surface are at 300 K, without spin–orbit coupling, averaged over magnetic domains. The plasma frequency is Drude's, unscreened. All electrons are taken to have one mean free path λ, which isn't calculated. Correlations that make electrons heavier are left out.", "These are the figures of the magnetic order that is given, and can change much with that order.", "The remaining notes are on the crystal's structure and ground state.", "r²SCAN puts the magnetic metals Cr, Fe and Co too low in energy beside many of their compounds, so one that has been made can seem unstable, most of all where that element is among its competing phases.", "r²SCAN can give a metal moments that are too large, or that the real one lacks, and can choose the wrong order."], "structure": {"cell": {"a": 3.986, "c": 9.792}, "sites": [["Y", "2a", 0, 0, 0], ["Fe", "2c", 0, 0.5, 0.25], ["Cu", "2d", 0, 0.5, 0.75], ["Si", "4e", 0, 0, 0.3764]], "relaxed_in": "r²SCAN", "starting_structure": "a calculated one from the Open Quantum Materials Database"}, "values": {"plasma_frequency_eV": 3.04, "rms_fermi_velocity_1e5_m_per_s": 3.64, "resistivity_times_mean_free_path_1e-16_ohm_m2": 20.5, "lowest_plasma_frequency_eV": 2.9, "highest_plasma_frequency_eV": 3.31, "resistivity_times_mean_free_path_along_best_axis_1e-16_ohm_m2": 17.4, "resistivity_times_mean_free_path_along_worst_axis_1e-16_ohm_m2": 22.4}, "ground_state": {"method": "r²SCAN", "program": "dft", "energy_above_hull_meV_per_atom": 22, "magnetic_order": "antiferromagnetic"}, "notes_on_the_results": {"notes": ["The plasma frequency is 2.90 eV in the ab plane and 3.31 along c, with a root mean square of 3.04. On their own k-mesh, these sums have 0.42 states per eV and atom at the Fermi level.", "The resistivity times λ is 22.4 × 10⁻¹⁶ Ω m² in the ab plane and 17.4 along c, with a harmonic mean of 20.5."]}, "run_times": {"this_property": ["r²SCAN single point with band energies, 3 runs (10 atoms, 560 k-points, spin-polarised): from 25 s (bands at 84 k-points) to 49 s (bands at 320 k-points) on 16 vCPUs (AMD EPYC), summing to 1.8 min.", "BoltzTraP2, band interpolation and Boltzmann transport, 2 runs (10 atoms, 10 bands): 6 s (84 irreducible k-points) and 6 s (236 irreducible k-points) on 4 vCPUs (AMD EPYC).", "Together these used 30 vCPU-minutes."]}}